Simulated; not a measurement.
{"formula": "CuP4O11", "space_group": "P-1", "property": "dielectric response", "method": {"name": "r²SCAN finite displacements for the vibrations and the Born charges, by forces and Berry phases, and HSE06 perturbation theory for the electronic permittivity, at 0 K, in its magnetic order", "program": "dft", "known_error": "In our tests of this method on magnetic insulators in which HSE06 gave a value, most of them with a U, the electronic permittivity was typically 5% from the measured one (12 crystals, whose mean errors reached 10%), and the static one typically 7% (15, many measured at room temperature, whose mean errors reached 21%)."}, "notes": ["Perturbation theory here doesn't take r²SCAN with spin, so the electronic permittivity is HSE06's, on the same structure.", "The indices and the reflectance, at normal incidence, hold well below the gap and above the vibrations, and the polarisability is by Clausius and Mossotti's relation. A single permittivity is a mean over directions, and the single index and the reflectance follow from the mean electronic permittivity. The principal indices are listed lowest first, and the birefringence is their spread.", "Tensors have x along a and y in the plane of a and b, and a Born tensor is that of the atom at its site's listed position, with a row for each direction of the field. An element's sites are numbered in the structure's order.", "The listed frequencies are harmonic, at Γ and transverse, with each degenerate set given once. Stability away from Γ wasn't calculated.", "The remaining notes are on the crystal's structure and ground state.", "r²SCAN can choose the wrong magnetic order, or give one to a crystal that really has none."], "caution": "Some of these results are doubtful; see the notes after them.", "structure": {"cell": {"a": 9.212, "b": 9.274, "c": 10.53, "alpha": 69.52, "beta": 70.53, "gamma": 89.46}, "sites": [["Cu", "2i", 0.227, 0.2733, 0.4994], ["Cu", "2i", 0.2551, 0.7734, 0.9842], ["P", "2i", 0.0924, 0.2385, 0.0953], ["P", "2i", 0.0937, 0.4528, 0.2514], ["P", "2i", 0.0944, 0.9019, 0.2367], ["P", "2i", 0.2381, 0.5845, 0.6125], ["P", "2i", 0.2554, 0.9195, 0.4371], ["P", "2i", 0.4103, 0.0937, 0.7143], ["P", "2i", 0.4189, 0.2364, 0.9296], ["P", "2i", 0.4503, 0.5808, 0.777], ["O", "2i", 0.0407, 0.7231, 0.9487], ["O", "2i", 0.0559, 0.198, 0.6879], ["O", "2i", 0.0731, 0.0797, 0.2224], ["O", "2i", 0.0788, 0.3522, 0.401], ["O", "2i", 0.0818, 0.5258, 0.7477], ["O", "2i", 0.1538, 0.3566, 0.1462], ["O", "2i", 0.1746, 0.0373, 0.4837], ["O", "2i", 0.1909, 0.6046, 0.1761], ["O", "2i", 0.1934, 0.9114, 0.0897], ["O", "2i", 0.1972, 0.8589, 0.3393], ["O", "2i", 0.2377, 0.24, 0.9611], ["O", "2i", 0.2549, 0.5307, 0.4948], ["O", "2i", 0.2485, 0.7674, 0.5705], ["O", "2i", 0.2924, 0.9581, 0.808], ["O", "2i", 0.3355, 0.6305, 0.8848], ["O", "2i", 0.3658, 0.536, 0.681], ["O", "2i", 0.3793, 0.2203, 0.5969], ["O", "2i", 0.3992, 0.323, 0.3154], ["O", "2i", 0.433, 0.9722, 0.3543], ["O", "2i", 0.4642, 0.1543, 0.0534], ["O", "2i", 0.4708, 0.1743, 0.8036], ["O", "2i", 0.4884, 0.4109, 0.8576]], "relaxed_in": "r²SCAN", "starting_structure": "a measured one from the Crystallography Open Database"}, "values": {"static_permittivity": 5.33, "electronic_permittivity": 2.57, "ionic_permittivity": 2.76, "refractive_index": 1.6, "principal_refractive_indices": [1.587, 1.599, 1.619], "birefringence": 0.032, "reflectance_below_the_gap": 0.054, "electronic_polarisability_Å3_per_formula_unit": 16.1, "static_permittivity_tensor": [[5.51, -0.01, -0.25], [-0.01, 5.5, -0.2], [-0.25, -0.2, 4.99]], "electronic_permittivity_tensor": [[2.55, -0.01, -0.03], [-0.01, 2.55, -0.03], [-0.03, -0.03, 2.6]], "born_charges_e": [{"site": "Cu1", "mean": 2.37, "tensor": [[2.5, -0.1, -0.13], [0.02, 2.04, -0.27], [0.2, -0.03, 2.56]]}, {"site": "Cu2", "mean": 2.35, "tensor": [[1.98, 0.08, -0.26], [-0.12, 2.48, -0.1], [-0.02, 0.16, 2.58]]}, {"site": "P1", "mean": 3.7, "tensor": [[3.51, -0.38, -0.35], [0.12, 4.05, -0.44], [0.04, 0.25, 3.55]]}, {"site": "P2", "mean": 3.8, "tensor": [[3.61, 0.04, 0.62], [0.27, 4.02, 0.2], [-0.92, -0.2, 3.78]]}, {"site": "P3", "mean": 3.86, "tensor": [[3.84, 0.26, 0.15], [0.08, 3.81, 0.63], [-0.18, -0.84, 3.93]]}, {"site": "P4", "mean": 3.68, "tensor": [[4.19, -0.24, -0.34], [0.15, 3.4, 0.28], [0.29, -0.75, 3.45]]}, {"site": "P5", "mean": 3.76, "tensor": [[3.94, 0.56, 0.04], [-0.56, 3.53, -0.34], [-0.09, -0.06, 3.81]]}, {"site": "P6", "mean": 3.82, "tensor": [[3.82, -0.73, 0.13], [0.76, 3.6, 0.02], [-0.28, -0.08, 4.03]]}, {"site": "P7", "mean": 3.73, "tensor": [[3.38, -0.07, 0.44], [0.09, 4.21, 0.19], [-0.77, -0.09, 3.6]]}, {"site": "P8", "mean": 3.83, "tensor": [[3.87, 0.76, 0.05], [-0.53, 3.79, -0.08], [-0.25, -0.37, 3.83]]}, {"site": "O1", "mean": -1.28, "tensor": [[-1.81, 0.04, -0.23], [-0.02, -1.01, 0.06], [-0.25, -0.03, -1.02]]}, {"site": "O2", "mean": -1.5, "tensor": [[-1.73, -0.42, 0.66], [-0.3, -1.13, 0.14], [0.79, 0.39, -1.63]]}, {"site": "O3", "mean": -1.79, "tensor": [[-0.95, 0.36, -0.11], [0.4, -2.89, 0.87], [-0.15, 0.93, -1.53]]}, {"site": "O4", "mean": -1.49, "tensor": [[-1.5, 0.23, -0.79], [0.06, -1.08, 0.29], [-0.32, 0.39, -1.9]]}, {"site": "O5", "mean": -1.73, "tensor": [[-2.77, 0.18, 0.71], [0.11, -0.88, -0.02], [0.83, 0.04, -1.53]]}, {"site": "O6", "mean": -1.8, "tensor": [[-1.09, -0.3, -0.17], [-0.48, -2.81, -1.05], [-0.14, -1.05, -1.51]]}, {"site": "O7", "mean": -1.28, "tensor": [[-1.06, 0.05, 0.07], [0.2, -1.72, -0.19], [0.07, -0.25, -1.05]]}, {"site": "O8", "mean": -1.51, "tensor": [[-1.06, -0.28, 0.15], [-0.41, -1.82, 0.66], [0.4, 0.76, -1.64]]}, {"site": "O9", "mean": -1.5, "tensor": [[-1.02, -0.01, 0.31], [0.21, -1.52, -0.83], [0.41, -0.34, -1.95]]}, {"site": "O10", "mean": -1.79, "tensor": [[-2.37, -0.62, -1.25], [-0.3, -1.14, -0.39], [-1.04, -0.39, -1.84]]}, {"site": "O11", "mean": -1.72, "tensor": [[-2.38, 0.42, 0.78], [0.29, -1.06, -0.15], [1.18, -0.27, -1.71]]}, {"site": "O12", "mean": -1.25, "tensor": [[-1.01, -0.01, 0.05], [-0.12, -1.57, -0.37], [-0.07, -0.19, -1.17]]}, {"site": "O13", "mean": -1.77, "tensor": [[-0.99, 0.11, -0.08], [0.27, -2.51, 0.89], [-0.25, 1.3, -1.83]]}, {"site": "O14", "mean": -1.48, "tensor": [[-1.13, -0.17, 0.19], [-0.43, -1.51, 0.69], [0.35, 0.75, -1.78]]}, {"site": "O15", "mean": -1.5, "tensor": [[-1.18, 0.1, 0.32], [0.5, -1.7, -0.75], [0.46, -0.57, -1.63]]}, {"site": "O16", "mean": -1.79, "tensor": [[-2.75, -0.41, -1.07], [-0.19, -1.05, -0.21], [-1.07, -0.19, -1.58]]}, {"site": "O17", "mean": -1.52, "tensor": [[-1.66, 0.52, -0.73], [0.05, -1.13, 0.35], [-0.52, 0.52, -1.76]]}, {"site": "O18", "mean": -1.52, "tensor": [[-1.75, -0.36, 0.72], [-0.15, -1.04, 0.17], [0.8, 0.31, -1.76]]}, {"site": "O19", "mean": -1.79, "tensor": [[-2.78, 0.52, 0.97], [0.39, -1.09, -0.15], [1.06, -0.23, -1.5]]}, {"site": "O20", "mean": -1.28, "tensor": [[-1.51, 0.04, -0.35], [0.04, -1.07, 0.13], [-0.15, 0.11, -1.26]]}, {"site": "O21", "mean": -1.81, "tensor": [[-1.11, -0.29, -0.38], [-0.59, -2.28, -1.33], [-0.38, -1.09, -2.05]]}, {"site": "O22", "mean": -1.81, "tensor": [[-1.04, 0.12, -0.12], [0.2, -2.9, 1.08], [-0.02, 1.12, -1.49]]}], "infrared_active_frequencies_cm-1": [62, 75, 84, 94, 103, 109, 111, 114, 123, 130, 133, 137, 142, 162, 181, 183, 187, 199, 209, 222, 229, 238, 247, 249, 258, 271, 277, 283, 288, 299, 302, 305, 319, 326, 331, 336, 353, 356, 365, 368, 380, 408, 411, 414, 424, 434, 443, 446, 462, 473, 476, 485, 493, 496, 502, 521, 535, 544, 561, 569, 583, 622, 633, 682, 698, 721, 723, 742, 761, 781, 794, 933, 958, 988, 998, 1007, 1046, 1091, 1101, 1114, 1127, 1141, 1150, 1151, 1173, 1274, 1282, 1298, 1309, 1323, 1338, 1352, 1367], "permittivity_that_each_adds": [0.0, 0.03, 0.01, 0.01, 0.03, 0.0, 0.08, 0.03, 0.05, 0.12, 0.12, 0.01, 0.0, 0.02, 0.01, 0.03, 0.01, 0.01, 0.01, 0.08, 0.02, 0.04, 0.01, 0.03, 0.02, 0.01, 0.04, 0.02, 0.01, 0.04, 0.01, 0.09, 0.01, 0.02, 0.0, 0.01, 0.01, 0.04, 0.03, 0.01, 0.02, 0.01, 0.02, 0.1, 0.04, 0.08, 0.01, 0.05, 0.12, 0.06, 0.05, 0.05, 0.06, 0.08, 0.02, 0.01, 0.04, 0.01, 0.05, 0.0, 0.01, 0.01, 0.01, 0.01, 0.01, 0.0, 0.0, 0.01, 0.04, 0.0, 0.01, 0.09, 0.11, 0.04, 0.02, 0.0, 0.16, 0.02, 0.01, 0.0, 0.0, 0.01, 0.01, 0.01, 0.0, 0.07, 0.03, 0.0, 0.01, 0.03, 0.01, 0.01, 0.0], "other_optical_frequencies_cm-1": [35, 50, 65, 70, 77, 85, 93, 97, 104, 107, 116, 121, 130, 132, 144, 152, 159, 162, 187, 195, 203, 208, 225, 227, 237, 241, 244, 253, 272, 277, 287, 289, 295, 303, 304, 315, 325, 330, 341, 359, 364, 369, 380, 388, 393, 408, 412, 416, 437, 450, 455, 457, 466, 471, 481, 488, 495, 510, 525, 535, 548, 561, 566, 593, 621, 646, 686, 697, 714, 741, 747, 766, 769, 798, 927, 957, 965, 1007, 1029, 1036, 1085, 1104, 1110, 1124, 1145, 1153, 1164, 1176, 1251, 1276, 1287, 1314, 1328, 1338, 1346, 1371], "highest_polar_longitudinal_frequency_cm-1": 1382}, "ground_state": {"method": "r²SCAN", "program": "dft", "energy_above_hull_meV_per_atom": 0, "magnetic_order": "ferromagnetic", "kind_of_order_is_decided_in_this_method": false}, "notes_on_the_results": {"notes": ["Of the 2.76 that the ions add to the mean permittivity, 0.16 comes from the vibration at 1046 cm⁻¹ (kinetic energy 77% O and 23% P). The lowest vibration that adds 0.1 or more is at 130 cm⁻¹ (54% O, 35% Cu and 10% P), and adds 0.12. The polar vibrations' mean frequency, weighted by what each adds and taken over inverse squares, is 253 cm⁻¹. That leaves out those under 111 cm⁻¹, which together add only 0.08.", "The lowest optical vibration's kinetic energy is 74% O and 16% P, and the highest one's 58% O and 42% P.", "Where the gap without exact exchange is narrow or closed, as it is here, HSE06's electronic permittivity can be far off.", "The structure's symmetry forbids piezoelectricity.", "For comparison, the crystal was relaxed again and calculated wholly in PBEsol, with a U of 7 eV on Cu. Its volume there is 1.9% larger. Its gap on the k-mesh is then 2.70 eV. That gives a mean electronic permittivity of 2.80 and a static one of 5.80, with the lowest vibration at 39 cm⁻¹. That relaxation, and any run in PBEsol with phonons or Berry phases, count in this record's times, but not in its values.", "The remaining notes are on the crystal's structure and ground state.", "The magnetic order is undecided, since the lowest states are too close to rank with confidence.", "Without a U, the gap in r²SCAN of a compound with moments on an open d shell can be several times too narrow."]}, "run_times": {"this_property": ["r²SCAN finite-difference Γ-point phonons with their ground state (64 atoms, 36 k-points, spin-polarised): 85 min on 16 vCPUs (AMD EPYC).", "r²SCAN single point with Berry-phase polarisation, 193 runs (64 atoms, 4×4×4 k-mesh, spin-polarised): 71 s to 6.1 min each on 16 vCPUs, summing to 8.0 h.", "HSE06 single point (64 atoms, 12 k-points, spin-polarised): 2.2 min on 16 vCPUs (AMD EPYC).", "HSE06 DFPT permittivity and Born charges with their ground state (64 atoms, 12 k-points, further k-points of its own for the field's response, spin-polarised): 58 min on 32 vCPUs (Intel Xeon).", "PBEsol+U single point, 3 runs (64 atoms, spin-polarised): from 10 s (12 k-points) to 42 s (48 k-points) on 16 vCPUs, summing to 73 s.", "PBEsol+U search for the lowest filling of the orbitals (64 atoms, 8 k-points, spin-polarised, light settings): 2.9 min on 16 vCPUs (AMD EPYC).", "PBEsol+U relaxation (64 atoms, 12 k-points, spin-polarised, 9 steps): 96 s on 16 vCPUs (Intel Xeon).", "PBEsol+U single point with band energies, 3 runs (64 atoms, 48 k-points, spin-polarised): from 73 s (bands at 59 k-points) to 1.9 min (bands at 15 k-points) on 16 vCPUs, summing to 4.6 min.", "PBEsol+U DFPT Γ-point phonons, permittivity and Born charges with their ground state (64 atoms, 3×3×3 k-mesh, further k-points of its own for the field's response, spin-polarised): 69 min on 16 vCPUs (Intel Xeon).", "Together these used 204 vCPU-hours."]}}